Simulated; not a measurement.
{"material": "AlN with Ti on 8.33% of the cation sites and C on 8.33% of the anion sites, stress-free", "series": ["AlN with 4 X on cation sites and 4 C on anion sites, in a cell of 48 formula units, stress-free: the element X changes", "AlN with n Ti on cation sites and n C on anion sites, in a cell of 48 formula units, stress-free: the number n changes", "Wurtzites with 4 Ti on cation sites and 4 C on anion sites, in a cell of 48 formula units, stress-free: the host changes"], "method": "Plane-wave PAW DFT in our DFT code, with static nuclei, in a neutral periodic cell of 48 formula units, Al44Ti4C4N44. Structures were searched with the learned potential PET-MAD, which also proposed the steps, and relaxed on r²SCAN+rVV10's forces at the k-point (¼, ¼, ¼). Values in r²SCAN, PBEsol and LDA are each relaxed again in that functional, on its own lattice, and HSE06's are single points on the r²SCAN+rVV10 structures. Energies, gaps and charges are taken on four k-points that include Γ, after a search for lower electronic states, which also tries spin in the main method, and in the others if the gap is narrow. A gap is between the last filled and the first empty level there, a defect's included. The smooth cutoff is centred at 570 eV, or 510 eV in HSE06. The cell's size and c/a are free, and it keeps its hexagonal shape. The cations are in one fixed quasi-random arrangement. Coordinations are Hoppe's effective ones, with their weighted bond lengths. The dopants' and vacancies' sites aren't searched again in the reversed state, so it can differ in energy. Uniform reversal is a climbing elastic band on which the columns of atoms along c are held in step. The atoms are otherwise free. A barrier is its top over the starting state. That top wasn't tested for a second unstable direction, so a lower way may lie beside it. The polarisation is half the charge that a reversal moves along c, by Berry phases. Those phases, and the images' and the reversed state's energies, are at (¼, ¼, ¼). The steepest slope is the field along c at which the band's own path would run downhill throughout. Nothing is relaxed in a field, so it only estimates the intrinsic coercive field. Real films switch by nuclei and moving walls, at lower fields. The free path holds no atoms, and its barrier depends on the cell's size. It was searched with PET-MAD, on which its way between the saddles rests. The other methods have only the saddle that is highest in the main one.", "known_errors": ["The checks against measurements give mean differences, for r²SCAN+rVV10 unless another method is named. Our marks were set beforehand. A value's is in brackets, and changes between compositions or stresses have to be within 50% of their size, with 80% going the right way.", "The polarisation, against the remanent one of AlScN, AlBN, AlYN, AlGdN, GaScN and ZnMgO films: 7% off on 15 values (mark 10%); the changes are 37% off; 6 of 6 go the right way. This met our marks.", "The steepest slope of a uniform reversal's energy against its polarisation, in stress-free cells, against alloy films' coercive fields: 4.0 times as large on 9 values (mark 50%). This missed our marks. In clamped AlScN it's 6 times. Films switch by nuclei and moving walls.", "That slope's relative changes, against those of coercive fields: the changes are 39% off; 12 of 14 go the right way. This met our marks.", "Barriers have no measured values. Other dopants weren't checked, nor the effects of vacancies.", "VASP's r²SCAN+rVV10 differs by 1% on 6 barriers (of 228 meV per formula unit on average).", "In undoped crystals, on 24 barriers (of 409 meV per formula unit on average), the differences from the RPA are 3% for r²SCAN+rVV10, 4% for r²SCAN, 8% for PBEsol, 4% for LDA and 2% for HSE06.", "The free path is searched twice, the second time harder, and the lower sound one is kept. ", "Our DFT code warns that the Berry phases' mesh is coarse, but 2×2×4 k-points changed 7 polarisations by 0.2% at most.", "Another quasi-random arrangement of the dopants changed 12 uniform barriers by 4% on average, and 19 meV per formula unit at most."], "starting_state": {"r²SCAN+rVV10": {"a_A": 3.138, "c_A": 4.976, "c_over_a": 1.586, "mean_u": 0.3843, "least_and_most_buckling_of_a_column_A": [0.49, 0.59], "volume_per_cation_site_A3": 21.21, "by_element": {"Al": {"coordination": 4.0, "bond_A": 1.9, "bader_charge_e": 2.49}, "Ti": {"coordination": 4.0, "bond_A": 1.948, "bader_charge_e": 1.94}, "N": {"coordination": 4.0, "bond_A": 1.9, "bader_charge_e": -2.44}, "C": {"coordination": 4.0, "bond_A": 1.937, "bader_charge_e": -2.51}}}, "gap_eV": {"r²SCAN+rVV10": 3.09, "HSE06": 3.94}}, "uniform_reversal": {"by the layered hexagonal structure": {"motion": "Each buckled layer flattens, and buckles the other way.", "barrier_meV_per_formula_unit": {"r²SCAN+rVV10": 173.3, "r²SCAN": 182.1, "PBEsol": 141.2, "LDA": 139.0, "HSE06": 171.8}, "polarisation_uC_per_cm2": {"r²SCAN+rVV10": 131.9, "r²SCAN": 131.9, "PBEsol": 130.5, "LDA": 132.4}, "steepest_slope_as_a_field_there_and_back_MV_per_cm": {"r²SCAN+rVV10": [24.1, 22.8], "r²SCAN": [25.2, 23.8], "PBEsol": [20.2, 19.1], "LDA": [20.5, 19.3]}, "reversed_state's_energy_meV_per_formula_unit": {"r²SCAN+rVV10": 7.8, "r²SCAN": 8.0, "PBEsol": 7.1, "LDA": 7.3}, "r²SCAN+rVV10": {"anions'_mean_travel_against_the_cations_A": 1.143, "effective_charge_of_an_anion_over_that_travel_e": -3.06, "images": {"charge_switched_uC_per_cm2": [0.0, 8.3, 20.3, 37.8, 62.3, 94.4, 133.9, 169.6, 201.5, 225.7, 243.0, 254.9, 263.8], "energy_meV_per_formula_unit": [0.0, 13.8, 50.7, 102.9, 151.1, 170.2, 164.4, 173.2, 153.0, 104.8, 54.7, 20.7, 7.8], "largest_force_left_eV_per_A": 0.06}}, "top": {"r²SCAN+rVV10": {"a_A": 3.288, "c_A": 4.289, "c_over_a": 1.304, "mean_u": 0.5299, "least_and_most_buckling_of_a_column_A": [-0.14, -0.08], "volume_per_cation_site_A3": 20.07, "by_element": {"Al": {"coordination": 4.3, "bond_A": 1.934, "bader_charge_e": 2.52}, "Ti": {"coordination": 4.6, "bond_A": 1.997, "bader_charge_e": 1.98}, "N": {"coordination": 4.3, "bond_A": 1.935, "bader_charge_e": -2.46}, "C": {"coordination": 4.8, "bond_A": 1.98, "bader_charge_e": -2.63}}}, "gap_eV": {"r²SCAN+rVV10": 1.95, "HSE06": 2.77}}}}, "lowest_free_path_found": {"search": "PET-MAD relaxed 10 paths, towards 1 reversed state. The one that was kept, by its r²SCAN+rVV10 top, began as the route by the layered hexagonal structure, taken by single columns. It has 20 high summits in PET-MAD, of which r²SCAN+rVV10 refined 2.", "barrier_meV_per_formula_unit": {"r²SCAN+rVV10": 84.1, "r²SCAN": 80.9, "PBEsol": 81.6, "LDA": 84.6, "HSE06": 81.2}, "r²SCAN+rVV10": {"barrier_eV_per_cell": 4.04, "barrier_over_the_lowest_uniform_one": 0.49, "columns_at_the_top": {"under a fifth of the way": 10, "on their way": 1, "over four fifths of the way": 13}}, "top": {"r²SCAN+rVV10": {"a_A": 3.15, "c_A": 5.019, "c_over_a": 1.593, "mean_u": 0.5142, "least_and_most_buckling_of_a_column_A": [-0.61, 0.62], "volume_per_cation_site_A3": 21.57, "by_element": {"Al": {"coordination": 3.9, "bond_A": 1.894, "bader_charge_e": 2.5}, "Ti": {"coordination": 4.0, "bond_A": 1.951, "bader_charge_e": 1.94}, "N": {"coordination": 3.9, "bond_A": 1.895, "bader_charge_e": -2.44}, "C": {"coordination": 4.0, "bond_A": 1.94, "bader_charge_e": -2.51}}}, "gap_eV": {"r²SCAN+rVV10": 2.82, "HSE06": 3.66}}}, "changes": {"from": "AlN, stress-free", "the barrier to uniform reversal by the layered hexagonal structure, in meV per formula unit": {"r²SCAN+rVV10": -52.9, "r²SCAN": -52.7, "PBEsol": -53.3, "LDA": -55.1, "HSE06": -51.8, "methods_agree_on_the_sign": "yes"}, "the barrier on the lowest free path found, in meV per formula unit": {"r²SCAN+rVV10": -10.9, "r²SCAN": -10.5, "PBEsol": -10.9, "LDA": -11.4, "HSE06": -10.8, "methods_agree_on_the_sign": "yes"}, "the polarisation that reverses by the layered hexagonal structure, in μC/cm²": {"r²SCAN+rVV10": -3.1, "r²SCAN": -2.8, "PBEsol": -3.3, "LDA": -3.6, "methods_agree_on_the_sign": "yes"}}, "r²SCAN+rVV10_structure_at_the_top_by_the_layered_hexagonal_structure": {"cell_A": [[9.863, 0.0, 0.0], [0.0, 11.389, 0.0], [0.0, 0.0, 8.577]], "fractional_positions": {"Al": "0.0002 0.0004 0.9646; 0.1654 0.2497 0.9633; 0.9993 0.1668 0.2124; 0.1654 0.4157 0.2115; 0.9967 0.0015 0.4611; 0.1628 0.2490 0.4622; 0.9992 0.1654 0.7139; 0.1625 0.4147 0.7141; 0.0009 0.4990 0.9629; 0.1660 0.7506 0.9644; 0.0019 0.6645 0.2118; 0.1660 0.9169 0.2127; 0.9962 0.4990 0.4625; 0.1631 0.7501 0.4605; 0.0018 0.6645 0.7141; 0.1610 0.9151 0.7145; 0.3321 0.9991 0.9544; 0.4994 0.2478 0.9703; 0.3306 0.1645 0.2109; 0.4956 0.4160 0.2156; 0.5015 0.2466 0.4569; 0.3313 0.1691 0.7169; 0.3327 0.5003 0.9570; 0.4991 0.7529 0.9596; 0.3312 0.6676 0.2114; 0.4984 0.9192 0.2136; 0.5027 0.7507 0.4664; 0.3328 0.6727 0.7142; 0.5048 0.9172 0.7138; 0.6676 0.9992 0.9663; 0.8333 0.2482 0.9605; 0.6683 0.1664 0.2121; 0.8370 0.4134 0.2083; 0.6707 0.0000 0.4598; 0.8321 0.2505 0.4663; 0.6668 0.1634 0.7148; 0.8349 0.4160 0.7188; 0.6679 0.5002 0.9743; 0.8370 0.7520 0.9585; 0.8355 0.9180 0.2122; 0.6728 0.5019 0.4562; 0.8372 0.7512 0.4678; 0.6692 0.6684 0.7141; 0.8343 0.9172 0.7138", "Ti": "0.3322 0.9995 0.4815; 0.5055 0.4152 0.7133; 0.3294 0.5020 0.4729; 0.6684 0.6694 0.2133", "N": "0.9999 0.0015 0.2278; 0.1652 0.2491 0.2289; 0.9983 0.1657 0.4796; 0.1582 0.4129 0.4759; 0.9979 0.9998 0.7297; 0.1638 0.2497 0.7283; 0.9995 0.1663 0.9778; 0.1660 0.4155 0.9803; 0.0004 0.4989 0.2275; 0.1653 0.7498 0.2277; 0.0004 0.6646 0.4789; 0.1582 0.9146 0.4746; 0.9997 0.4996 0.7298; 0.1641 0.7508 0.7292; 0.0001 0.6658 0.9781; 0.1649 0.9162 0.9821; 0.3317 0.9995 0.2325; 0.4986 0.2457 0.2244; 0.3318 0.1706 0.4765; 0.5007 0.2434 0.7346; 0.3308 0.1661 0.9804; 0.4984 0.4148 0.9818; 0.3282 0.5020 0.2289; 0.4953 0.7524 0.2309; 0.3330 0.6764 0.4765; 0.5074 0.9159 0.4744; 0.5028 0.7518 0.7269; 0.3340 0.6692 0.9795; 0.5003 0.9174 0.9825; 0.6683 0.9996 0.2269; 0.8343 0.2486 0.2305; 0.6666 0.1643 0.4786; 0.8342 0.4160 0.4843; 0.6697 0.9982 0.7307; 0.8321 0.2481 0.7274; 0.6679 0.1654 0.9793; 0.8366 0.4135 0.9739; 0.8414 0.7527 0.2306; 0.6702 0.6696 0.4812; 0.8342 0.9168 0.4779; 0.6740 0.5049 0.7389; 0.8366 0.7510 0.7270; 0.6679 0.6734 0.9758; 0.8347 0.9165 0.9795", "C": "0.5014 0.4164 0.4785; 0.3323 0.9983 0.7213; 0.3325 0.5017 0.7226; 0.6691 0.5019 0.2203"}}, "run_times": ["one route's r²SCAN+rVV10 relaxations and elastic bands in our DFT code, with starts and steps from PET-MAD (96 atoms): 530 s on 8 vCPUs (AMD EPYC 9755).", "a search for paths with PET-MAD, and its r²SCAN+rVV10 saddles in our DFT code, 2 runs (96 atoms): 2,450 to 5,261 s each on 16 vCPUs (AMD EPYC 9755, Intel Xeon 6975P-C).", "r²SCAN+rVV10 single points in our DFT code, with a search for lower electronic states and Bader charges (96 atoms): 612 s on 8 vCPUs (AMD EPYC 9755).", "the phases, bands and saddle relaxed again in r²SCAN, in our DFT code, with steps from PET-MAD (96 atoms): 368 s on 8 vCPUs (AMD EPYC 9755).", "r²SCAN single points in our DFT code, with a search for lower electronic states (96 atoms): 334 s on 8 vCPUs (AMD EPYC 9755).", "the phases, bands and saddle relaxed again in PBEsol, in our DFT code, with steps from PET-MAD (96 atoms): 310 s on 8 vCPUs (AMD EPYC 9755).", "PBEsol single points in our DFT code, with a search for lower electronic states (96 atoms): 83 s on 8 vCPUs (AMD EPYC 9755).", "the phases, bands and saddle relaxed again in LDA, in our DFT code, with steps from PET-MAD (96 atoms): 382 s on 8 vCPUs (AMD EPYC 9755).", "LDA single points in our DFT code, with a search for lower electronic states (96 atoms): 68 s on 8 vCPUs (AMD EPYC 9755).", "HSE06 single points in our DFT code, with a search for lower electronic states (96 atoms): 36 s on one H100.", "r²SCAN+rVV10 single points in our DFT code, with a search for lower electronic states and Berry phases (96 atoms): 464 s on 8 vCPUs (AMD EPYC 9755).", "r²SCAN single points in our DFT code, with a search for lower electronic states and Berry phases (96 atoms): 369 s on 8 vCPUs (AMD EPYC 9755).", "PBEsol single points in our DFT code, with a search for lower electronic states and Berry phases (96 atoms): 111 s on 8 vCPUs (AMD EPYC 9755).", "LDA single points in our DFT code, with a search for lower electronic states and Berry phases (96 atoms): 71 s on 8 vCPUs (AMD EPYC 9755)."]}